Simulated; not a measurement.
{"step": "Ni(dmap)* + H* → Ni* + Hdmap*", "abbreviations": {"Hdmap": "1-dimethylamino-2-propanol, C5H13NO", "dmap": "1-dimethylamino-2-propoxide, C5H12NO"}, "face": "NiSi₂(111)", "about": "Part of a network of reactions for the thermal atomic layer deposition of NiSi2 on itself. The slab was cut from the crystal at rev-vdW-DF2's lattice (a = 5.437 Å), and is 10.9 Å thick, with its lowest 50% of atoms held and Si outermost. In rev-vdW-DF2 it had the lowest surface energy of 18 endings of 9 low-index faces that aren't polar, each in its smallest cell, at chemical potentials midway between those of the film's equilibria with its two neighbouring solids. In rev-vdW-DF2's tests of this slab with Cl, CO and an adatom, a finer k-mesh than the energies' moved an energy of adsorption by up to 0.02 eV (2.5%), a wider cell (where the site was the same) by 0.009 eV (1.1%), and more held layers by 0.01 eV (1.2%), where the percentages are of those energies' mean size.", "method": "Plane-wave PAW DFT in our DFT code. rev-vdW-DF2 made the structures and vibrations, from starts that learned potentials proposed, and r²SCAN+rVV10, optB88-vdW and RPBE are single points on those structures. optB88-vdW is close kin to rev-vdW-DF2, so their agreement shows little, and RPBE has no dispersion, so it binds large fragments too weakly. A star marks what is adsorbed. Each fragment is alone in its cell on a clean face, where a film that grows is crowded and rough. Energies are electronic, with no zero-point energy unless they say so. The slab is Ni36Si72, with its lowest 54 atoms held, in a cell of 1.15 nm² by 30 Å, with a dipole correction. Its k-mesh is 2×2 shifted for structures and 3×3 shifted for energies, which are extrapolated from a Gaussian smearing of 0.2 eV. Each energy had a search for lower electronic states. rev-vdW-DF2's also tested for a magnet, and the other methods have spin only where it found one. Wavenumbers are with the slab held still, so by the reduced mass the stretch of a bond to one of its atoms is too low, by up to about half where that atom is much the lighter. Reactants and products are each at their lowest found, and apart, from runs that aren't among those timed here. Atoms count as bonded within 1.22 times the sum of their covalent radii plus 0.1 Å, and hollows of different stacking aren't told apart.", "search": "The learned potential PET-MAD began 32 scans, and refined the lowest, which it also tried at 24 other places. Another learned potential climbed from 32 copies of the lowest tops. DFT tried 2 of the lowest paths, and a lower one may exist. Moves between sites and conformers are taken to be faster than the step. One calculator jumped between all these structures, which is the likely cause of any warning on its trajectory's energy.", "known_errors": ["Against 15 barriers of small molecules on Ru, Rh, Ir and NiAl, derived from measurements (three are those of functionals that match molecular beams, one of them RPBE), the mean absolute error was 0.41 eV (46% of the mean size) in rev-vdW-DF2, 0.50 (55%) in r²SCAN+rVV10, 0.35 (39%) in optB88-vdW and 0.16 (18%) in RPBE. On average rev-vdW-DF2 put the 7 from the gas 0.56 eV (77%) too low, the 5 splittings on the surface 0.29 eV (31%) too low and the 3 recombinations 0.28 eV (22%) too high. In rev-vdW-DF2, 29 differences between them of over 0.2 eV (0.87 on average) were 58% off, and 86% had the right sign. So rev-vdW-DF2 missed our pass mark (0.2 eV and 25%, with differences under 50% off and 85% right in sign). RPBE met it. Trends between faces are barely tested. No measured case had a halogen, a precursor or a large ligand, or was on Mo or a silicide.", "In all 26 whole reactions that were checked against tabulated enthalpies (of metal halides, carbonyls and RuO₄), all four methods put the way from the gaseous precursor to the film too far uphill, by a mean 1.6 to 1.9 eV a molecule (47% to 57% of the mean size). Their spread doesn't show this error, and how it's shared among the steps is unknown.", "A random 162 steps were searched again on PET-MAD alone, about three times as hard and from another seed. In rev-vdW-DF2 its top was over 0.1 eV lower (about 14% of a typical barrier) in 24, and that much higher in 11. Only 10 of the lower ones were converged saddles that lead to the products, and those were at most 0.5 eV lower.", "As a test of the program alone, VASP made r²SCAN+rVV10 single points on the same structures for 1099 steps of smaller fragments without spin. Its barriers differed from our DFT code's by a mean 0.004 eV (0.6% of their mean size), and by at most 0.03."], "outcome": "The top is a saddle that was converged on DFT's forces, with a negative curvature along its mode. DFT relaxations from its two sides gave the structures before and after it. Those could stop at 0.05 eV/Å, so either may be a shelf and no true minimum. It's the highest point of a path of several stages, not all of which DFT followed.", "top_above_the_reactants_eV": {"rev-vdW-DF2": 2.0, "r²SCAN+rVV10": 2.29, "optB88-vdW": 2.03, "RPBE": 1.56, "range": "0.73 eV, 37% of their mean size (0.29 eV without RPBE)"}, "reaction_energy_eV": {"rev-vdW-DF2": 1.25, "r²SCAN+rVV10": 1.45, "optB88-vdW": 1.36, "RPBE": 1.06, "range": "0.39 eV, 30% of their mean size (0.20 eV without RPBE)", "signs": "agree"}, "rates": {"about": "By transition-state theory, at kT/h over the highest in free energy of the top and the two sides, with no tunnelling, diffusion or count of equivalent paths. Where two fragments meet, a constant is per site, and is to be multiplied by both coverages. The adsorbate's atoms vibrate harmonically on a rigid slab, with imaginary modes and those under 50 cm⁻¹ raised to that, which understates the entropy of what is loosely bound.", "°C": [200, 300, 400], "forward": {"rev-vdW-DF2_zero_point_change_to_the_top_eV": 0.03, "rev-vdW-DF2_prefactor_over_the_top_at_300_°C_per_s": "4.2e+14", "log10_rate_constant_per_s": {"rev-vdW-DF2": [-7.1, -3.2, -0.5], "r²SCAN+rVV10": [-10.2, -5.8, -2.7], "optB88-vdW": [-7.5, -3.5, -0.8], "RPBE": [-2.4, 0.7, 2.8], "range": [7.8, 6.5, 5.5], "range_without_RPBE": [3.1, 2.6, 2.2]}}, "backward": {"rev-vdW-DF2_zero_point_change_to_the_top_eV": -0.07, "rev-vdW-DF2_prefactor_over_the_top_at_300_°C_per_s": "3.6e+13", "log10_rate_constant_per_s": {"rev-vdW-DF2": [6.3, 7.6, 8.5], "r²SCAN+rVV10": [5.2, 6.7, 7.8], "optB88-vdW": [7.0, 8.2, 9.0], "RPBE": [8.9, 9.8, 10.4], "range": [3.7, 3.1, 2.6], "range_without_RPBE": [1.8, 1.5, 1.2]}}}, "in_rev-vdW-DF2": {"apart": {"Ni(dmap)*": "Ni to 3 Ni and 4 Si; O to 1 Si", "H*": "H to 1 Si", "Ni*": "Ni to 3 Ni and 4 Si", "Hdmap*": "N to 1 Si"}, "along_the_path": {"before": {"eV_against_the_top_on_the_structures_mesh": -0.69, "parting_Ni1–N12_Å": 2.11, "forming_O8–H21_Å": 0.99, "bonded": "Ni to 3 Ni and 4 Si"}, "top": {"eV_against_the_top_on_the_structures_mesh": 0.0, "parting_Ni1–N12_Å": 3.27, "forming_O8–H21_Å": 0.98, "bonded": "Ni to 3 Ni and 4 Si"}, "after": {"eV_against_the_top_on_the_structures_mesh": -0.25, "parting_Ni1–N12_Å": 3.8, "forming_O8–H21_Å": 0.99, "bonded": "Ni to 3 Ni and 4 Si; O to 1 Si"}}, "at_the_top": {"bonds_to_the_slab_Å": {"Ni1–Si(s)": [2.2, 2.3, 2.3, 2.3], "Ni1–Ni(s)": [2.56, 2.57, 2.57]}, "own_bonds_Å": {"C2–C6": 1.52, "C6–O8": 1.44, "C6–C9": 1.54, "C9–N12": 1.46, "N12–C13": 1.46, "N12–C17": 1.46}, "bader_charge_e": -0.27, "bader_charges_e": {"Ni1": -0.25, "C2": 0.03, "C6": 0.5, "O8": -1.07, "C9": 0.34, "N12": -0.95, "C13": 0.33, "C17": 0.32}, "work_function_eV": {"clean": 4.74, "with_it": 3.81}, "d_band_centre_of_the_bonded_atoms_when_clean_eV": -2.67, "largest_move_of_a_slab_atom_Å": 0.19, "wavenumbers_cm-1": "47i 23 38 48 62 67 77 112 194 197 207 214 219 256 276 306 320 352 420 425 435 627 770 839 898 921 996 1022 1039 1051 1075 1098 1133 1169 1227 1247 1270 1318 1342 1350 1383 1391 1410 1421 1426 1429 1435 1446 1450 1460 2804 2812 2825 2859 2934 2946 2950 2978 3000 3012 3025 3054 3603", "structure_Å": "Ni1 0.00 0.00 0.56; C2 0.09 -4.74 3.47; H3 0.77 -4.43 2.66; H4 -0.35 -5.70 3.17; H5 0.68 -4.89 4.39; C6 -1.01 -3.71 3.68; H7 -1.72 -4.12 4.43; O8 -1.67 -3.56 2.42; C9 -0.57 -2.35 4.25; H10 -0.15 -2.51 5.27; H11 -1.49 -1.76 4.39; N12 0.33 -1.55 3.43; C13 1.75 -1.86 3.64; H14 2.06 -1.63 4.68; H15 1.96 -2.92 3.43; H16 2.36 -1.26 2.95; C17 0.10 -0.13 3.63; H18 0.77 0.46 2.97; H19 0.31 0.19 4.68; H20 -0.94 0.13 3.39; H21 -2.43 -2.96 2.51; Si(s) 0.00 0.00 -1.63; Ni(s) -1.92 -1.11 -0.73; Ni(s) 1.92 -1.11 -0.73; Ni(s) 0.00 2.22 -0.74; Si(s) 1.95 1.12 0.05; Si(s) -0.01 -2.26 0.11; Si(s) -1.94 1.12 0.06"}}, "run_times": ["a search for a fragment's poses with the learned potential PET-MAD (128 atoms): 1,087 s on 16 vCPUs (AMD EPYC).", "a search for a step's saddles with the learned potential PET-MAD (129 atoms): 3,488 s on 16 vCPUs (AMD EPYC).", "rev-vdW-DF2 search for a saddle and its ends in our DFT code, with the learned potential PET-MAD choosing the steps, 2 runs (129 atoms): 393 to 959 s each on 16 vCPUs (AMD EPYC).", "rev-vdW-DF2 relaxation of a slab in our DFT code (108 atoms): 33 s on 16 vCPUs (AMD EPYC).", "rev-vdW-DF2 single point on a slab in our DFT code, with a search for lower electronic states, 3 runs (108 to 129 atoms): 26 to 731 s each on 16 vCPUs (AMD EPYC, Intel Xeon).", "r²SCAN+rVV10 single point on a slab in our DFT code, with a search for lower electronic states, 2 runs (108 to 129 atoms): 154 to 311 s each on 16 vCPUs (AMD EPYC).", "optB88-vdW single point on a slab in our DFT code, with a search for lower electronic states, 2 runs (108 to 129 atoms): 47 to 69 s each on 16 vCPUs (AMD EPYC).", "RPBE single point on a slab in our DFT code, with a search for lower electronic states, 2 runs (108 to 129 atoms): 34 to 169 s each on 16 vCPUs (AMD EPYC, Intel Xeon).", "searches for saddles and their ends with a learned potential, and not DFT (129 atoms): 13 s on one shared H100.", "rev-vdW-DF2 force constants of an adsorbate by finite differences in our DFT code, 4 runs (129 atoms): 570 to 2,117 s each on 16 vCPUs (AMD EPYC, Intel Xeon)."]}